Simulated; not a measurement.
{"formula": "Sr4MnPdO8", "space_group": "Cmmm", "property": "Bader charges", "method": {"name": "r²SCAN+U (U = 1.7 eV on Mn), with Bader's analysis of the density", "program": "our DFT code", "known_error": "In our tests on over 100 crystals, our DFT code's and VASP's mean charges of an element differed by 0.01 e in the median, and by about 0.3 e at most, in perchlorates, where our DFT code's match a calculation with all the electrons."}, "notes": ["Sites are numbered by element in the order of the structure's list, and are given only where an element's atoms differ by 0.05 e or more.", "A Bader charge is not an oxidation state: in a salt it's usually smaller, and in an alloy it also counts how the atoms share the space.", "Our own script averages the atoms' charges, and gives any maximum of the density on a bond between two like atoms of a non-metal or metalloid to those atoms.", "Electrons between the atoms, as in an electride, count as an atom's unless the density has a maximum there.", "The remaining notes are on the crystal's structure and ground state.", "r²SCAN+U can choose the wrong magnetic order, or give one to a crystal that really has none."], "caution": "The crystal's structure or ground state is in some doubt; see the notes after the results.", "structure": {"cell": {"a": 5.466, "b": 12.489, "c": 5.468}, "sites": [["Sr", "4i", 0, 0.3557, 0], ["Sr", "4j", 0, 0.1428, 0.5], ["Mn", "2a", 0, 0, 0], ["Pd", "2c", 0.5, 0, 0.5], ["O", "4i", 0, 0.1554, 0], ["O", "4j", 0, 0.3379, 0.5], ["O", "8o", 0.2445, 0, 0.2439]], "relaxed_in": "r²SCAN+U (U = 1.7 eV on Mn)", "starting_structure": "a calculated one, made by putting other elements into a structure from the Materials Project or the Crystallography Open Database and relaxing it with the learned potential PET-OMat"}, "values": {"mean_charges_e": {"Sr": 1.6, "Mn": 1.99, "Pd": 1.5, "O": -1.23}, "charges_of_unlike_sites_e": {"O1": -1.34, "O2": -1.25, "O3": -1.18}, "mean_basin_volumes_Å3": {"Sr": 16.1, "Mn": 6.5, "Pd": 10.2, "O": 13.2}}, "ground_state": {"method": "r²SCAN+U", "program": "our DFT code", "energy_above_hull_meV_per_atom": 22, "magnetic_order": "ferromagnetic", "kind_of_order_is_decided_in_this_method": false}, "notes_on_the_results": {"notes": ["The remaining notes are on the crystal's structure and ground state.", "The magnetic order is undecided, since the lowest states are too close to rank with confidence.", "The crystal comes out as a metal with its U, which suits insulators: a U favours moments, and an order of charges or orbitals that would open a gap can be missed."]}, "run_times": {"this_property": ["Our DFT code, r²SCAN+U single point with Bader charges (14 atoms, 480 k-points, spin-polarised): 40 s on 16 vCPUs (AMD EPYC)."]}}